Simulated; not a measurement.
{"formula": "CoVS3", "space_group": "P2_1/m", "property": "magnetic ground state among collinear orders", "method": {"name": "r²SCAN+rVV10", "program": "dft", "known_error": "On insulators without a U in our tests, it told rightly whether a magnet has a net moment or is an antiferromagnet in 124 of 135, missed measured ordered moments by 0.4 μB on average, and gave an order to 9 of 22 that really have none. Its competing phases and elements may have used one too. Put on one zero, their energies agreed within 0.13 meV per atom in nine of ten, but about one magnetic run in fifty ended in another state."}, "notes": ["The moments are spins alone, and a site's is that within a sphere whose radius is about 0.4 of its atom's shortest bond.", "A label such as S2 counts that element's sites, in the structure's order.", "Without a U, the gap in r²SCAN+rVV10 of a compound with moments on an open d shell can be several times too narrow."], "caution": "Some of these results are doubtful; see the notes after them.", "values": {"magnetic_order": "antiferromagnetic", "kind_of_order_is_decided_in_this_method": true, "net_moment_μB_per_formula_unit": 0.0, "site_moments_μB": {"Co": [0.14, -0.14], "V": [1.3, -1.3], "S2": [0.04, -0.04], "S3": [0.03, -0.03]}, "list_of_orders": [{"order": "the ground state's order (spins opposed in all of the V–V pairs at 3.13 Å, all at 5.75 Å and all at 6.37 Å)", "energy_meV_per_magnetic_atom": -84}, {"order": "spins opposed in all of the V–V pairs at 3.13 Å, all at 5.75 Å and none at 6.37 Å", "energy_meV_per_magnetic_atom": -79}, {"order": "spins opposed in half of the V–V pairs at 3.13 Å, half at 5.75 Å and half at 6.37 Å", "energy_meV_per_magnetic_atom": -26}, {"order": "parallel spins", "energy_meV_per_magnetic_atom": 0}]}, "structure": {"cell": {"a": 5.928, "b": 3.308, "c": 8.792, "beta": 116.33}, "sites": [["Co", "2e", 0.2454, 0.25, 0.5101], ["V", "2e", 0.0187, 0.25, 0.156], ["S", "2e", 0.2613, 0.25, 1.0054], ["S", "2e", 0.6824, 0.25, 0.6482], ["S", "2e", 0.829, 0.25, 0.3513]], "relaxed_in": "r²SCAN+rVV10", "starting_structure": "a calculated one from the Alexandria database"}, "ground_state": {"method": "r²SCAN+rVV10", "program": "dft", "energy_above_hull_meV_per_atom": 37}, "notes_on_the_results": {"notes": ["By their coarse meshes of k-points, the list's energies can be several meV off.", "The crystal's relaxation moved far from the starting structure.", "The crystal's strongest bonds, judged by their lengths, formed layers before its relaxation, and now form a three-dimensional network.", "Spins are opposed in all of the V–V pairs at 3.13 Å and in none at 3.31 Å. The spins form alternating (001) layers, 2.5 to 5.4 Å apart.", "This is the lowest state found from 47 collinear starts. The list's distances and energies, per V, are from rougher runs with fewer k-points, on one structure close to the final one. With the two compared states relaxed and with the full k-points, this state lies 36 meV per V below parallel spins. The list leaves out further states, from +15.7 up. In the list, the states at −26 and 0 are metals."]}}